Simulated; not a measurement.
{"material": "amorphous Zr₀.₉La₀.₁O₁.₉₅ on 4H-SiC", "family": "amorphous insulators on GaN and silicon carbide", "design": {"channel": "4H-SiC", "host": "Zr", "guest": "La", "share": 0.1, "nitrogen": 0}, "what": "one periodic stack of amorphous Zr₀.₉La₀.₁O₁.₉₅ and 4H-SiC(0001), with two interfaces", "formula": "La4Zr31C120H24O80Si120", "method": "Quenched from the melt with the learned potential PET-MAD, and partly relaxed in r²SCAN with the channel's inner planes held. The barriers use this stack's line-up, HSE06 edges for the channel, and dielectric-dependent PBE0 edges for the vibrating glass. The channel is two mirrored halves, whose backs are capped with hydrogen and face each other across a gap.", "check_against_measurements": {"summary": "Barriers for holes were compared with 18 photoemission values from three groups, mostly of simple oxides on GaN. A change of insulator within one group's values was 0.63 eV off, against 1.03 eV for predicting no change, but among the metal oxides alone it was hardly better than predicting no change. Barriers for electrons failed the same check (1.6 eV off, no better than no change), and oxynitrides, the interface's own dipole and the other properties are unchecked.", "properties": {"barrier for holes": {"bar": "missed, with an error in a change of 0.63 eV, where 0.5 was allowed and predicting no change gives 1.03", "least_change_taken_as_resolved": "0.65 eV"}}, "failed": {"barrier for electrons": "an error in a change of 1.63 eV, against a bar of 0.50 and 1.60 for predicting no change"}}, "known_limit": "Against 12 measured cases on GaN and SiC, ten of this method's conduction edges were within about 0.8 eV, as often high as low. MgO's was about 3 eV too low, and that of an oxide of Al and Ti 1.5 eV too high. So a change in the barrier for electrons between insulators was no better than predicting none.", "caveats": ["By our own rule, a cell is partly crystallised if its cations' strongest Bragg peak is over half a perfect crystal's. Glassy ones have 0.15 to 0.4 of it, and some lie between.", "The hybrid's gaps of these glasses can miss those of real films by about 2 eV either way. Silica's is 9.9 eV against a measured 8.9 (Afanas'ev and Stesmans, 2000), and MgO's barriers on GaN are 2.3 eV for holes and 0.1 for electrons, against a measured 1.2 and 2.8 (Supardan and colleagues, 2019)."], "quench_ps": 13.8, "partly_crystallised": false, "strongest_bragg_peak_of_the_cations": 0.393, "barriers_ev": {"electrons": 0.386, "holes": 2.039}, "r2scan_gap_at_one_k_point_ev": 2.7, "largest_force_left_ev_angstrom": 0.056, "structure_from_learned_potential": {"lattice_angstrom": [[9.228, 5.328, 0.0], [-9.228, 5.328, 0.0], [0.0, 0.0, 44.846]], "sites_fractional": [["Si", 0.9989, 0.5033, 0.612], ["Si", 0.1667, 0.8361, 0.6116], ["Si", 0.9968, 0.0012, 0.6124], ["Si", 0.1636, 0.3335, 0.6115], ["Si", 0.3309, 0.6653, 0.612], ["Si", 0.333, 0.1673, 0.6111], ["Si", 0.4996, 0.5008, 0.6111], ["Si", 0.6677, 0.8391, 0.6102], ["Si", 0.4968, 0.0001, 0.6112], ["Si", 0.6652, 0.3383, 0.6105], ["Si", 0.8325, 0.669, 0.6106], ["Si", 0.8304, 0.1708, 0.6122], ["C", 0.1662, 0.6683, 0.5979], ["C", 0.3319, 0.0003, 0.5969], ["C", 0.1647, 0.1669, 0.5981], ["C", 0.3321, 0.5004, 0.5977], ["C", 0.4973, 0.833, 0.5975], ["C", 0.4982, 0.3348, 0.5967], ["C", 0.6664, 0.6698, 0.5973], ["C", 0.8337, 0.0053, 0.5973], ["C", 0.6635, 0.1684, 0.5976], ["C", 0.8339, 0.5033, 0.5969], ["C", 0.9996, 0.8357, 0.5977], ["C", 0.9978, 0.3361, 0.5977], ["Si", 0.1666, 0.6668, 0.5553], ["Si", 0.333, 0.9998, 0.555], ["Si", 0.166, 0.1665, 0.5555], ["Si", 0.333, 0.5001, 0.5553], ["Si", 0.4991, 0.833, 0.5551], ["Si", 0.4995, 0.3334, 0.5549], ["Si", 0.6667, 0.6672, 0.555], ["Si", 0.8338, 0.0014, 0.5551], ["Si", 0.666, 0.1668, 0.5552], ["Si", 0.8338, 0.5006, 0.5549], ["Si", 0.0, 0.8339, 0.5552], ["Si", 0.9993, 0.3338, 0.5554], ["C", 0.1667, 0.5, 0.541], ["C", 0.3333, 0.8333, 0.541], ["C", 0.1667, 1.0, 0.541], ["C", 0.3333, 0.3333, 0.541], ["C", 0.5, 0.6667, 0.541], ["C", 0.5, 0.1667, 0.541], ["C", 0.6667, 0.5, 0.541], ["C", 0.8333, 0.8333, 0.541], ["C", 0.6667, 1.0, 0.541], ["C", 0.8333, 0.3333, 0.541], ["C", 0.0, 0.6667, 0.541], ["C", 0.0, 0.1667, 0.541], ["Si", 0.1667, 0.5, 0.4988], ["Si", 0.3333, 0.8333, 0.4988], ["Si", 0.1667, 1.0, 0.4988], ["Si", 0.3333, 0.3333, 0.4988], ["Si", 0.5, 0.6667, 0.4988], ["Si", 0.5, 0.1667, 0.4988], ["Si", 0.6667, 0.5, 0.4988], ["Si", 0.8333, 0.8333, 0.4988], ["Si", 0.6667, 1.0, 0.4988], ["Si", 0.8333, 0.3333, 0.4988], ["Si", 0.0, 0.6667, 0.4988], ["Si", 0.0, 0.1667, 0.4988], ["C", 0.1667, 0.6667, 0.4847], ["C", 0.3333, 0.0, 0.4847], ["C", 0.1667, 0.1667, 0.4847], ["C", 0.3333, 0.5, 0.4847], ["C", 0.5, 0.8333, 0.4847], ["C", 0.5, 0.3333, 0.4847], ["C", 0.6667, 0.6667, 0.4847], ["C", 0.8333, 0.0, 0.4847], ["C", 0.6667, 0.1667, 0.4847], ["C", 0.8333, 0.5, 0.4847], ["C", 0.0, 0.8333, 0.4847], ["C", 0.0, 0.3333, 0.4847], ["Si", 0.1667, 0.6667, 0.4426], ["Si", 0.3333, 0.0, 0.4426], ["Si", 0.1667, 0.1667, 0.4426], ["Si", 0.3333, 0.5, 0.4426], ["Si", 0.5, 0.8333, 0.4426], ["Si", 0.5, 0.3333, 0.4426], ["Si", 0.6667, 0.6667, 0.4426], ["Si", 0.8333, 0.0, 0.4426], ["Si", 0.6667, 0.1667, 0.4426], ["Si", 0.8333, 0.5, 0.4426], ["Si", 0.0, 0.8333, 0.4426], ["Si", 0.0, 0.3333, 0.4426], ["C", 1.0, 0.5, 0.4287], ["C", 0.1667, 0.8333, 0.4287], ["C", 0.0, 0.0, 0.4287], ["C", 0.1667, 0.3333, 0.4287], ["C", 0.3333, 0.6667, 0.4287], ["C", 0.3333, 0.1667, 0.4287], ["C", 0.5, 0.5, 0.4287], ["C", 0.6667, 0.8333, 0.4287], ["C", 0.5, 1.0, 0.4287], ["C", 0.6667, 0.3333, 0.4287], ["C", 0.8333, 0.6667, 0.4287], ["C", 0.8333, 0.1667, 0.4287], ["Si", 1.0, 0.5, 0.3865], ["Si", 0.1667, 0.8333, 0.3865], ["Si", 0.0, 0.0, 0.3865], ["Si", 0.1667, 0.3333, 0.3865], ["Si", 0.3333, 0.6667, 0.3865], ["Si", 0.3333, 0.1667, 0.3865], ["Si", 0.5, 0.5, 0.3865], ["Si", 0.6667, 0.8333, 0.3865], ["Si", 0.5, 1.0, 0.3865], ["Si", 0.6667, 0.3333, 0.3865], ["Si", 0.8333, 0.6667, 0.3865], ["Si", 0.8333, 0.1667, 0.3865], ["C", 0.1667, 0.6667, 0.3724], ["C", 0.3333, 0.0, 0.3724], ["C", 0.1667, 0.1667, 0.3724], ["C", 0.3333, 0.5, 0.3724], ["C", 0.5, 0.8333, 0.3724], ["C", 0.5, 0.3333, 0.3724], ["C", 0.6667, 0.6667, 0.3724], ["C", 0.8333, 0.0, 0.3724], ["C", 0.6667, 0.1667, 0.3724], ["C", 0.8333, 0.5, 0.3724], ["C", 0.0, 0.8333, 0.3724], ["C", 0.0, 0.3333, 0.3724], ["H", 0.1667, 0.6667, 0.3486], ["H", 0.3333, 0.0, 0.3486], ["H", 0.1667, 0.1667, 0.3486], ["H", 0.3333, 0.5, 0.3486], ["H", 0.5, 0.8333, 0.3486], ["H", 0.5, 0.3333, 0.3486], ["H", 0.6667, 0.6667, 0.3486], ["H", 0.8333, 0.0, 0.3486], ["H", 0.6667, 0.1667, 0.3486], ["H", 0.8333, 0.5, 0.3486], ["H", 0.0, 0.8333, 0.3486], ["H", 0.0, 0.3333, 0.3486], ["Si", 0.0008, 0.4978, 1.0], ["Si", 0.1667, 0.8316, 0.9981], ["Si", 0.0032, 0.0041, 0.9991], ["Si", 0.1717, 0.3367, 0.0], ["Si", 0.337, 0.6658, 0.9978], ["Si", 0.3345, 0.1653, 0.0002], ["Si", 0.5011, 0.497, 0.0003], ["Si", 0.6737, 0.8412, 0.9991], ["Si", 0.4992, 0.9986, 0.9991], ["Si", 0.6681, 0.3324, 0.0016], ["Si", 0.8359, 0.6675, 0.9986], ["Si", 0.8342, 0.1663, 0.0019], ["C", 0.1689, 0.6656, 0.0125], ["C", 0.3322, 0.997, 0.0134], ["C", 0.1691, 0.1685, 0.0136], ["C", 0.3373, 0.5024, 0.0139], ["C", 0.5019, 0.833, 0.0127], ["C", 0.5018, 0.3323, 0.0147], ["C", 0.669, 0.6688, 0.0123], ["C", 0.8373, 0.0021, 0.0147], ["C", 0.666, 0.1648, 0.0143], ["C", 0.8356, 0.501, 0.0137], ["C", 0.0019, 0.8347, 0.0125], ["C", 0.0021, 0.3337, 0.0141], ["Si", 0.1674, 0.6667, 0.0555], ["Si", 0.3327, 0.999, 0.0557], ["Si", 0.1669, 0.1669, 0.0559], ["Si", 0.3342, 0.5009, 0.056], ["Si", 0.5, 0.8329, 0.0555], ["Si", 0.5001, 0.3331, 0.0565], ["Si", 0.6672, 0.6673, 0.0555], ["Si", 0.834, 0.0001, 0.0564], ["Si", 0.6659, 0.1658, 0.0564], ["Si", 0.8339, 0.5006, 0.0561], ["Si", 0.0005, 0.8337, 0.0554], ["Si", 0.0006, 0.3336, 0.0563], ["C", 0.1667, 0.5, 0.0701], ["C", 0.3333, 0.8333, 0.0701], ["C", 0.1667, 1.0, 0.0701], ["C", 0.3333, 0.3333, 0.0701], ["C", 0.5, 0.6667, 0.0701], ["C", 0.5, 0.1667, 0.0701], ["C", 0.6667, 0.5, 0.0701], ["C", 0.8333, 0.8333, 0.0701], ["C", 0.6667, 1.0, 0.0701], ["C", 0.8333, 0.3333, 0.0701], ["C", 0.0, 0.6667, 0.0701], ["C", 0.0, 0.1667, 0.0701], ["Si", 0.1667, 0.5, 0.1123], ["Si", 0.3333, 0.8333, 0.1123], ["Si", 0.1667, 1.0, 0.1123], ["Si", 0.3333, 0.3333, 0.1123], ["Si", 0.5, 0.6667, 0.1123], ["Si", 0.5, 0.1667, 0.1123], ["Si", 0.6667, 0.5, 0.1123], ["Si", 0.8333, 0.8333, 0.1123], ["Si", 0.6667, 1.0, 0.1123], ["Si", 0.8333, 0.3333, 0.1123], ["Si", 0.0, 0.6667, 0.1123], ["Si", 0.0, 0.1667, 0.1123], ["C", 0.1667, 0.6667, 0.1264], ["C", 0.3333, 0.0, 0.1264], ["C", 0.1667, 0.1667, 0.1264], ["C", 0.3333, 0.5, 0.1264], ["C", 0.5, 0.8333, 0.1264], ["C", 0.5, 0.3333, 0.1264], ["C", 0.6667, 0.6667, 0.1264], ["C", 0.8333, 0.0, 0.1264], ["C", 0.6667, 0.1667, 0.1264], ["C", 0.8333, 0.5, 0.1264], ["C", 0.0, 0.8333, 0.1264], ["C", 0.0, 0.3333, 0.1264], ["Si", 0.1667, 0.6667, 0.1684], ["Si", 0.3333, 0.0, 0.1684], ["Si", 0.1667, 0.1667, 0.1684], ["Si", 0.3333, 0.5, 0.1684], ["Si", 0.5, 0.8333, 0.1684], ["Si", 0.5, 0.3333, 0.1684], ["Si", 0.6667, 0.6667, 0.1684], ["Si", 0.8333, 0.0, 0.1684], ["Si", 0.6667, 0.1667, 0.1684], ["Si", 0.8333, 0.5, 0.1684], ["Si", 0.0, 0.8333, 0.1684], ["Si", 0.0, 0.3333, 0.1684], ["C", 1.0, 0.5, 0.1824], ["C", 0.1667, 0.8333, 0.1824], ["C", 0.0, 0.0, 0.1824], ["C", 0.1667, 0.3333, 0.1824], ["C", 0.3333, 0.6667, 0.1824], ["C", 0.3333, 0.1667, 0.1824], ["C", 0.5, 0.5, 0.1824], ["C", 0.6667, 0.8333, 0.1824], ["C", 0.5, 1.0, 0.1824], ["C", 0.6667, 0.3333, 0.1824], ["C", 0.8333, 0.6667, 0.1824], ["C", 0.8333, 0.1667, 0.1824], ["Si", 1.0, 0.5, 0.2246], ["Si", 0.1667, 0.8333, 0.2246], ["Si", 0.0, 0.0, 0.2246], ["Si", 0.1667, 0.3333, 0.2246], ["Si", 0.3333, 0.6667, 0.2246], ["Si", 0.3333, 0.1667, 0.2246], ["Si", 0.5, 0.5, 0.2246], ["Si", 0.6667, 0.8333, 0.2246], ["Si", 0.5, 1.0, 0.2246], ["Si", 0.6667, 0.3333, 0.2246], ["Si", 0.8333, 0.6667, 0.2246], ["Si", 0.8333, 0.1667, 0.2246], ["C", 0.1667, 0.6667, 0.2386], ["C", 0.3333, 0.0, 0.2386], ["C", 0.1667, 0.1667, 0.2386], ["C", 0.3333, 0.5, 0.2386], ["C", 0.5, 0.8333, 0.2386], ["C", 0.5, 0.3333, 0.2386], ["C", 0.6667, 0.6667, 0.2386], ["C", 0.8333, 0.0, 0.2386], ["C", 0.6667, 0.1667, 0.2386], ["C", 0.8333, 0.5, 0.2386], ["C", 0.0, 0.8333, 0.2386], ["C", 0.0, 0.3333, 0.2386], ["H", 0.1667, 0.6667, 0.2625], ["H", 0.3333, 0.0, 0.2625], ["H", 0.1667, 0.1667, 0.2625], ["H", 0.3333, 0.5, 0.2625], ["H", 0.5, 0.8333, 0.2625], ["H", 0.5, 0.3333, 0.2625], ["H", 0.6667, 0.6667, 0.2625], ["H", 0.8333, 0.0, 0.2625], ["H", 0.6667, 0.1667, 0.2625], ["H", 0.8333, 0.5, 0.2625], ["H", 0.0, 0.8333, 0.2625], ["H", 0.0, 0.3333, 0.2625], ["O", 0.0114, 0.6836, 0.7511], ["O", 0.5911, 0.5041, 0.7256], ["Zr", 0.281, 0.3102, 0.802], ["O", 0.4998, 0.4817, 0.9638], ["O", 0.3201, 0.7256, 0.8435], ["Zr", 0.5258, 0.7971, 0.8574], ["O", 0.1809, 0.3583, 0.964], ["Zr", 0.7548, 0.8177, 0.8022], ["O", 0.2353, 0.9639, 0.762], ["O", 0.5861, 0.0125, 0.8501], ["O", 0.7248, 0.2502, 0.8158], ["O", 0.1839, 0.5776, 0.7578], ["O", 0.5625, 0.0698, 0.7603], ["O", 0.8208, 0.1806, 0.6485], ["Zr", 0.6572, 0.5607, 0.6796], ["O", 0.3654, 0.2693, 0.9011], ["O", 0.6705, 0.8548, 0.6468], ["O", 0.2951, 0.4886, 0.7073], ["O", 0.5336, 0.7535, 0.8099], ["O", 0.2679, 0.7965, 0.7902], ["Zr", 0.9782, 0.4687, 0.7422], ["O", 0.6691, 0.3277, 0.9645], ["Zr", 0.873, 0.0434, 0.9332], ["O", 0.6187, 0.5019, 0.911], ["O", 0.8291, 0.1661, 0.965], ["O", 0.1419, 0.8867, 0.705], ["Zr", 0.9885, 0.6677, 0.9315], ["O", 0.4584, 0.2773, 0.7959], ["Zr", 0.3124, 0.6335, 0.7993], ["Zr", 0.7715, 0.4622, 0.8088], ["O", 0.0741, 0.0708, 0.8784], ["Zr", 0.1431, 0.4614, 0.9313], ["O", 0.8454, 0.6641, 0.9618], ["O", 0.6196, 0.2606, 0.9077], ["O", 0.6747, 0.3574, 0.6467], ["Zr", 0.3446, 0.0414, 0.6809], ["O", 0.1217, 0.6277, 0.7038], ["Zr", 0.2448, 0.7896, 0.7399], ["O", 0.0137, 0.2513, 0.916], ["O", 0.9778, 0.7432, 0.8909], ["O", 0.9975, 0.0155, 0.9627], ["Zr", 0.1114, 0.2794, 0.8654], ["Zr", 0.5305, 0.4222, 0.8708], ["O", 0.778, 0.013, 0.7854], ["O", 0.4884, 0.1937, 0.8552], ["O", 0.216, 0.9684, 0.8314], ["Zr", 0.4952, 0.3143, 0.9368], ["O", 0.1753, 0.6699, 0.916], ["Zr", 0.801, 0.6548, 0.7474], ["La", 0.5104, 0.258, 0.7447], ["O", 0.9648, 0.0546, 0.7143], ["O", 0.8001, 0.8683, 0.9066], ["Zr", 0.6911, 0.2085, 0.867], ["O", 0.9788, 0.9907, 0.6488], ["Zr", 0.3582, 0.8584, 0.9302], ["Zr", 0.7636, 0.2905, 0.6784], ["O", 0.721, 0.4486, 0.8527], ["Zr", 0.0828, 0.8233, 0.7976], ["O", 0.386, 0.5002, 0.7771], ["Zr", 0.2852, 0.0884, 0.8716], ["Zr", 0.9109, 0.871, 0.8693], ["Zr", 0.8396, 0.932, 0.6831], ["O", 0.7761, 0.4412, 0.7598], ["Zr", 0.7904, 0.2869, 0.9328], ["O", 0.3833, 0.8854, 0.7022], ["O", 0.3102, 0.1582, 0.7123], ["O", 0.5135, 0.5023, 0.6472], ["O", 0.677, 0.7664, 0.7529], ["O", 0.6938, 0.8666, 0.9627], ["O", 0.3375, 0.1572, 0.6469], ["O", 0.4436, 0.7755, 0.7466], ["O", 0.6849, 0.9822, 0.7018], ["O", 0.7536, 0.8895, 0.8459], ["La", 0.087, 0.5906, 0.8633], ["O", 0.539, 0.6141, 0.8677], ["O", 0.2088, 0.4712, 0.8879], ["O", 0.3446, 0.1702, 0.9642], ["O", 0.817, 0.5022, 0.6968], ["O", 0.3381, 0.663, 0.9603], ["O", 0.1926, 0.2006, 0.7653], ["O", 0.1577, 0.3412, 0.6476], ["O", 0.993, 0.4873, 0.9624], ["O", 0.4867, 0.9866, 0.6481], ["O", 0.5728, 0.6965, 0.6936], ["O", 0.3285, 0.6612, 0.6496], ["O", 0.0593, 0.174, 0.8216], ["O", 0.3101, 0.9695, 0.9015], ["Zr", 0.0087, 0.7039, 0.6801], ["Zr", 0.1207, 0.0413, 0.7368], ["O", 0.7176, 0.6086, 0.7914], ["O", 0.847, 0.7531, 0.7014], ["O", 0.9221, 0.8084, 0.827], ["O", 0.5692, 0.1885, 0.6972], ["O", 0.9847, 0.5994, 0.8133], ["Zr", 0.6482, 0.954, 0.7467], ["La", 0.5754, 0.679, 0.9275], ["La", 0.4547, 0.0461, 0.8092], ["O", 0.946, 0.8669, 0.7699], ["O", 0.1656, 0.8382, 0.6486], ["O", 0.9251, 0.2906, 0.8539], ["O", 0.7459, 0.1183, 0.9054], ["O", 0.3129, 0.3032, 0.8488], ["O", 0.4785, 0.8102, 0.9027], ["Zr", 0.4553, 0.5915, 0.7359], ["O", 0.0028, 0.5136, 0.6493], ["O", 0.951, 0.3178, 0.7715], ["O", 0.1615, 0.8174, 0.9608], ["O", 0.4907, 0.9916, 0.9626], ["Zr", 0.8979, 0.2064, 0.8073], ["Zr", 0.1458, 0.4651, 0.6789], ["Zr", 0.4975, 0.8271, 0.6754], ["O", 0.8321, 0.6689, 0.6478], ["O", 0.9533, 0.344, 0.7037], ["O", 0.1933, 0.4495, 0.8222], ["O", 0.9236, 0.4644, 0.9089]]}, "structure_after_r2scan": {"lattice_angstrom": [[9.228, 5.328, 0.0], [-9.228, 5.328, 0.0], [0.0, 0.0, 44.846]], "sites_fractional": [["Si", 0.0006, 0.5032, 0.6114], ["Si", 0.1665, 0.8358, 0.6112], ["Si", 0.9944, 0.9987, 0.613], ["Si", 0.165, 0.3333, 0.6116], ["Si", 0.3305, 0.6656, 0.6103], ["Si", 0.3331, 0.166, 0.6115], ["Si", 0.5, 0.5004, 0.6114], ["Si", 0.6658, 0.8384, 0.6102], ["Si", 0.4956, 0.9972, 0.6119], ["Si", 0.6654, 0.3369, 0.6111], ["Si", 0.8324, 0.6682, 0.6104], ["Si", 0.8305, 0.1696, 0.6117], ["C", 0.1657, 0.6685, 0.5971], ["C", 0.3322, 0.9999, 0.597], ["C", 0.1641, 0.1654, 0.5987], ["C", 0.3327, 0.4996, 0.5975], ["C", 0.4971, 0.8327, 0.5969], ["C", 0.4985, 0.3341, 0.5972], ["C", 0.6662, 0.6694, 0.5974], ["C", 0.833, 0.004, 0.5973], ["C", 0.6627, 0.167, 0.598], ["C", 0.8336, 0.5019, 0.5972], ["C", 0.9991, 0.8349, 0.5977], ["C", 0.9989, 0.3353, 0.5976], ["Si", 0.1664, 0.667, 0.555], ["Si", 0.3332, 0.9998, 0.5551], ["Si", 0.1658, 0.166, 0.5557], ["Si", 0.3333, 0.4997, 0.5552], ["Si", 0.4993, 0.8332, 0.5549], ["Si", 0.4996, 0.3332, 0.5551], ["Si", 0.6665, 0.6671, 0.5551], ["Si", 0.8337, 0.0011, 0.5552], ["Si", 0.6655, 0.1664, 0.5554], ["Si", 0.8336, 0.5002, 0.555], ["Si", 0.9999, 0.8339, 0.5553], ["Si", 0.9997, 0.3336, 0.5553], ["C", 0.1667, 0.5, 0.541], ["C", 0.3333, 0.8333, 0.541], ["C", 0.1667, 1.0, 0.541], ["C", 0.3333, 0.3333, 0.541], ["C", 0.5, 0.6667, 0.541], ["C", 0.5, 0.1667, 0.541], ["C", 0.6667, 0.5, 0.541], ["C", 0.8333, 0.8333, 0.541], ["C", 0.6667, 1.0, 0.541], ["C", 0.8333, 0.3333, 0.541], ["C", 0.0, 0.6667, 0.541], ["C", 0.0, 0.1667, 0.541], ["Si", 0.1667, 0.5, 0.4988], ["Si", 0.3333, 0.8333, 0.4988], ["Si", 0.1667, 1.0, 0.4988], ["Si", 0.3333, 0.3333, 0.4988], ["Si", 0.5, 0.6667, 0.4988], ["Si", 0.5, 0.1667, 0.4988], ["Si", 0.6667, 0.5, 0.4988], ["Si", 0.8333, 0.8333, 0.4988], ["Si", 0.6667, 1.0, 0.4988], ["Si", 0.8333, 0.3333, 0.4988], ["Si", 0.0, 0.6667, 0.4988], ["Si", 0.0, 0.1667, 0.4988], ["C", 0.1667, 0.6667, 0.4847], ["C", 0.3333, 0.0, 0.4847], ["C", 0.1667, 0.1667, 0.4847], ["C", 0.3333, 0.5, 0.4847], ["C", 0.5, 0.8333, 0.4847], ["C", 0.5, 0.3333, 0.4847], ["C", 0.6667, 0.6667, 0.4847], ["C", 0.8333, 0.0, 0.4847], ["C", 0.6667, 0.1667, 0.4847], ["C", 0.8333, 0.5, 0.4847], ["C", 0.0, 0.8333, 0.4847], ["C", 0.0, 0.3333, 0.4847], ["Si", 0.1667, 0.6667, 0.4426], ["Si", 0.3333, 0.0, 0.4426], ["Si", 0.1667, 0.1667, 0.4426], ["Si", 0.3333, 0.5, 0.4426], ["Si", 0.5, 0.8333, 0.4426], ["Si", 0.5, 0.3333, 0.4426], ["Si", 0.6667, 0.6667, 0.4426], ["Si", 0.8333, 0.0, 0.4426], ["Si", 0.6667, 0.1667, 0.4426], ["Si", 0.8333, 0.5, 0.4426], ["Si", 0.0, 0.8333, 0.4426], ["Si", 0.0, 0.3333, 0.4426], ["C", 1.0, 0.5, 0.4287], ["C", 0.1667, 0.8333, 0.4287], ["C", 0.0, 0.0, 0.4287], ["C", 0.1667, 0.3333, 0.4287], ["C", 0.3333, 0.6667, 0.4287], ["C", 0.3333, 0.1667, 0.4287], ["C", 0.5, 0.5, 0.4287], ["C", 0.6667, 0.8333, 0.4287], ["C", 0.5, 1.0, 0.4287], ["C", 0.6667, 0.3333, 0.4287], ["C", 0.8333, 0.6667, 0.4287], ["C", 0.8333, 0.1667, 0.4287], ["Si", 1.0, 0.5, 0.3865], ["Si", 0.1667, 0.8333, 0.3865], ["Si", 0.0, 0.0, 0.3865], ["Si", 0.1667, 0.3333, 0.3865], ["Si", 0.3333, 0.6667, 0.3865], ["Si", 0.3333, 0.1667, 0.3865], ["Si", 0.5, 0.5, 0.3865], ["Si", 0.6667, 0.8333, 0.3865], ["Si", 0.5, 1.0, 0.3865], ["Si", 0.6667, 0.3333, 0.3865], ["Si", 0.8333, 0.6667, 0.3865], ["Si", 0.8333, 0.1667, 0.3865], ["C", 0.1667, 0.6667, 0.3724], ["C", 0.3333, 0.0, 0.3724], ["C", 0.1667, 0.1667, 0.3724], ["C", 0.3333, 0.5, 0.3724], ["C", 0.5, 0.8333, 0.3724], ["C", 0.5, 0.3333, 0.3724], ["C", 0.6667, 0.6667, 0.3724], ["C", 0.8333, 0.0, 0.3724], ["C", 0.6667, 0.1667, 0.3724], ["C", 0.8333, 0.5, 0.3724], ["C", 0.0, 0.8333, 0.3724], ["C", 0.0, 0.3333, 0.3724], ["H", 0.1667, 0.6667, 0.3486], ["H", 0.3333, 0.0, 0.3486], ["H", 0.1667, 0.1667, 0.3486], ["H", 0.3333, 0.5, 0.3486], ["H", 0.5, 0.8333, 0.3486], ["H", 0.5, 0.3333, 0.3486], ["H", 0.6667, 0.6667, 0.3486], ["H", 0.8333, 0.0, 0.3486], ["H", 0.6667, 0.1667, 0.3486], ["H", 0.8333, 0.5, 0.3486], ["H", 0.0, 0.8333, 0.3486], ["H", 0.0, 0.3333, 0.3486], ["Si", 0.9996, 0.4957, 0.0003], ["Si", 0.166, 0.8293, 0.9983], ["Si", 0.0024, 0.0018, 0.9995], ["Si", 0.1695, 0.3348, 0.0001], ["Si", 0.3374, 0.6646, 0.998], ["Si", 0.332, 0.163, 0.0005], ["Si", 0.4988, 0.4941, 0.0002], ["Si", 0.6723, 0.8387, 0.9991], ["Si", 0.4986, 0.9971, 0.9989], ["Si", 0.6659, 0.3307, 0.0019], ["Si", 0.8351, 0.6652, 0.9986], ["Si", 0.8345, 0.1648, 0.0018], ["C", 0.1683, 0.6639, 0.0126], ["C", 0.3316, 0.9955, 0.0133], ["C", 0.1678, 0.1671, 0.0138], ["C", 0.3359, 0.5002, 0.0139], ["C", 0.5018, 0.8323, 0.0129], ["C", 0.4998, 0.3302, 0.0149], ["C", 0.6677, 0.6662, 0.0121], ["C", 0.8362, 0.0002, 0.0147], ["C", 0.6659, 0.1635, 0.014], ["C", 0.8341, 0.4989, 0.0138], ["C", 0.0013, 0.8326, 0.0127], ["C", 0.0009, 0.3319, 0.0144], ["Si", 0.1673, 0.6663, 0.0555], ["Si", 0.3326, 0.9986, 0.0557], ["Si", 0.1667, 0.1668, 0.056], ["Si", 0.3339, 0.5004, 0.0559], ["Si", 0.5, 0.8328, 0.0555], ["Si", 0.4997, 0.3328, 0.0565], ["Si", 0.6669, 0.6668, 0.0553], ["Si", 0.8338, 0.9999, 0.0564], ["Si", 0.6659, 0.1655, 0.0562], ["Si", 0.8336, 0.5002, 0.0561], ["Si", 0.0004, 0.8333, 0.0554], ["Si", 0.0003, 0.3332, 0.0563], ["C", 0.1667, 0.5, 0.0701], ["C", 0.3333, 0.8333, 0.0701], ["C", 0.1667, 1.0, 0.0701], ["C", 0.3333, 0.3333, 0.0701], ["C", 0.5, 0.6667, 0.0701], ["C", 0.5, 0.1667, 0.0701], ["C", 0.6667, 0.5, 0.0701], ["C", 0.8333, 0.8333, 0.0701], ["C", 0.6667, 1.0, 0.0701], ["C", 0.8333, 0.3333, 0.0701], ["C", 0.0, 0.6667, 0.0701], ["C", 0.0, 0.1667, 0.0701], ["Si", 0.1667, 0.5, 0.1123], ["Si", 0.3333, 0.8333, 0.1123], ["Si", 0.1667, 1.0, 0.1123], ["Si", 0.3333, 0.3333, 0.1123], ["Si", 0.5, 0.6667, 0.1123], ["Si", 0.5, 0.1667, 0.1123], ["Si", 0.6667, 0.5, 0.1123], ["Si", 0.8333, 0.8333, 0.1123], ["Si", 0.6667, 1.0, 0.1123], ["Si", 0.8333, 0.3333, 0.1123], ["Si", 0.0, 0.6667, 0.1123], ["Si", 0.0, 0.1667, 0.1123], ["C", 0.1667, 0.6667, 0.1264], ["C", 0.3333, 0.0, 0.1264], ["C", 0.1667, 0.1667, 0.1264], ["C", 0.3333, 0.5, 0.1264], ["C", 0.5, 0.8333, 0.1264], ["C", 0.5, 0.3333, 0.1264], ["C", 0.6667, 0.6667, 0.1264], ["C", 0.8333, 0.0, 0.1264], ["C", 0.6667, 0.1667, 0.1264], ["C", 0.8333, 0.5, 0.1264], ["C", 0.0, 0.8333, 0.1264], ["C", 0.0, 0.3333, 0.1264], ["Si", 0.1667, 0.6667, 0.1684], ["Si", 0.3333, 0.0, 0.1684], ["Si", 0.1667, 0.1667, 0.1684], ["Si", 0.3333, 0.5, 0.1684], ["Si", 0.5, 0.8333, 0.1684], ["Si", 0.5, 0.3333, 0.1684], ["Si", 0.6667, 0.6667, 0.1684], ["Si", 0.8333, 0.0, 0.1684], ["Si", 0.6667, 0.1667, 0.1684], ["Si", 0.8333, 0.5, 0.1684], ["Si", 0.0, 0.8333, 0.1684], ["Si", 0.0, 0.3333, 0.1684], ["C", 1.0, 0.5, 0.1824], ["C", 0.1667, 0.8333, 0.1824], ["C", 0.0, 0.0, 0.1824], ["C", 0.1667, 0.3333, 0.1824], ["C", 0.3333, 0.6667, 0.1824], ["C", 0.3333, 0.1667, 0.1824], ["C", 0.5, 0.5, 0.1824], ["C", 0.6667, 0.8333, 0.1824], ["C", 0.5, 1.0, 0.1824], ["C", 0.6667, 0.3333, 0.1824], ["C", 0.8333, 0.6667, 0.1824], ["C", 0.8333, 0.1667, 0.1824], ["Si", 1.0, 0.5, 0.2246], ["Si", 0.1667, 0.8333, 0.2246], ["Si", 0.0, 0.0, 0.2246], ["Si", 0.1667, 0.3333, 0.2246], ["Si", 0.3333, 0.6667, 0.2246], ["Si", 0.3333, 0.1667, 0.2246], ["Si", 0.5, 0.5, 0.2246], ["Si", 0.6667, 0.8333, 0.2246], ["Si", 0.5, 1.0, 0.2246], ["Si", 0.6667, 0.3333, 0.2246], ["Si", 0.8333, 0.6667, 0.2246], ["Si", 0.8333, 0.1667, 0.2246], ["C", 0.1667, 0.6667, 0.2386], ["C", 0.3333, 0.0, 0.2386], ["C", 0.1667, 0.1667, 0.2386], ["C", 0.3333, 0.5, 0.2386], ["C", 0.5, 0.8333, 0.2386], ["C", 0.5, 0.3333, 0.2386], ["C", 0.6667, 0.6667, 0.2386], ["C", 0.8333, 0.0, 0.2386], ["C", 0.6667, 0.1667, 0.2386], ["C", 0.8333, 0.5, 0.2386], ["C", 0.0, 0.8333, 0.2386], ["C", 0.0, 0.3333, 0.2386], ["H", 0.1667, 0.6667, 0.2625], ["H", 0.3333, 0.0, 0.2625], ["H", 0.1667, 0.1667, 0.2625], ["H", 0.3333, 0.5, 0.2625], ["H", 0.5, 0.8333, 0.2625], ["H", 0.5, 0.3333, 0.2625], ["H", 0.6667, 0.6667, 0.2625], ["H", 0.8333, 0.0, 0.2625], ["H", 0.6667, 0.1667, 0.2625], ["H", 0.8333, 0.5, 0.2625], ["H", 0.0, 0.8333, 0.2625], ["H", 0.0, 0.3333, 0.2625], ["O", 0.0164, 0.6785, 0.7521], ["O", 0.5944, 0.5012, 0.7245], ["Zr", 0.2811, 0.3034, 0.8014], ["O", 0.4938, 0.4749, 0.9637], ["O", 0.3183, 0.7079, 0.8421], ["Zr", 0.5238, 0.7833, 0.857], ["O", 0.1728, 0.3522, 0.9641], ["Zr", 0.7616, 0.8154, 0.8026], ["O", 0.2379, 0.9587, 0.7618], ["O", 0.5914, 0.0029, 0.8504], ["O", 0.7349, 0.2468, 0.8169], ["O", 0.1898, 0.5717, 0.7555], ["O", 0.5768, 0.0778, 0.76], ["O", 0.8226, 0.18, 0.6481], ["Zr", 0.6641, 0.5458, 0.6787], ["O", 0.3604, 0.2543, 0.9005], ["O", 0.663, 0.8543, 0.6465], ["O", 0.3417, 0.5769, 0.701], ["O", 0.5374, 0.7436, 0.8098], ["O", 0.2712, 0.7892, 0.7893], ["Zr", 0.9803, 0.4647, 0.7411], ["O", 0.661, 0.3237, 0.9648], ["Zr", 0.8746, 0.0341, 0.9333], ["O", 0.6116, 0.489, 0.9111], ["O", 0.8342, 0.1649, 0.9646], ["O", 0.1459, 0.8854, 0.705], ["Zr", 0.9911, 0.6571, 0.9329], ["O", 0.4616, 0.2711, 0.7956], ["Zr", 0.3181, 0.6283, 0.7972], ["Zr", 0.771, 0.4553, 0.8084], ["O", 0.0764, 0.0451, 0.8771], ["Zr", 0.1316, 0.4423, 0.9297], ["O", 0.8463, 0.6596, 0.9619], ["O", 0.6132, 0.248, 0.9078], ["O", 0.677, 0.3562, 0.6477], ["Zr", 0.3477, 0.0372, 0.6805], ["O", 0.1184, 0.6268, 0.7038], ["Zr", 0.2492, 0.7853, 0.7393], ["O", 0.0302, 0.2277, 0.9134], ["O", 0.9721, 0.7174, 0.8911], ["O", 0.9976, 0.0105, 0.9633], ["Zr", 0.1106, 0.2581, 0.8673], ["Zr", 0.5271, 0.411, 0.8705], ["O", 0.7864, 0.0125, 0.787], ["O", 0.4927, 0.1837, 0.8552], ["O", 0.2252, 0.9571, 0.8309], ["Zr", 0.4864, 0.3047, 0.9369], ["O", 0.1744, 0.6557, 0.9165], ["Zr", 0.8076, 0.6515, 0.7475], ["La", 0.51, 0.2552, 0.7443], ["O", 0.9459, 0.0278, 0.7172], ["O", 0.8038, 0.8584, 0.9076], ["Zr", 0.6951, 0.1984, 0.8671], ["O", 0.9713, 0.9825, 0.6494], ["Zr", 0.3596, 0.8463, 0.9309], ["Zr", 0.7657, 0.2801, 0.6787], ["O", 0.7191, 0.4457, 0.8521], ["Zr", 0.088, 0.8163, 0.7972], ["O", 0.3906, 0.4931, 0.774], ["Zr", 0.288, 0.0728, 0.8713], ["Zr", 0.9078, 0.8478, 0.87], ["Zr", 0.826, 0.9131, 0.6834], ["O", 0.7783, 0.4386, 0.7595], ["Zr", 0.7769, 0.2751, 0.9341], ["O", 0.3842, 0.8795, 0.7023], ["O", 0.3089, 0.1554, 0.7122], ["O", 0.5149, 0.5028, 0.6478], ["O", 0.6831, 0.7649, 0.7527], ["O", 0.6922, 0.8614, 0.9627], ["O", 0.3392, 0.1558, 0.6475], ["O", 0.4572, 0.7839, 0.7489], ["O", 0.6823, 0.9804, 0.7014], ["O", 0.75, 0.8668, 0.8472], ["La", 0.0873, 0.5768, 0.8628], ["O", 0.5335, 0.6014, 0.8683], ["O", 0.2087, 0.4588, 0.8872], ["O", 0.337, 0.1641, 0.9644], ["O", 0.822, 0.4911, 0.6965], ["O", 0.3446, 0.6653, 0.9608], ["O", 0.1846, 0.1901, 0.7658], ["O", 0.1633, 0.3447, 0.648], ["O", 0.9895, 0.4834, 0.9629], ["O", 0.4813, 0.9774, 0.6487], ["O", 0.6128, 0.7131, 0.6927], ["O", 0.3246, 0.6612, 0.6474], ["O", 0.0607, 0.1627, 0.823], ["O", 0.3057, 0.951, 0.9013], ["Zr", 0.0124, 0.7048, 0.6794], ["Zr", 0.1188, 0.033, 0.7364], ["O", 0.7222, 0.6059, 0.7914], ["O", 0.8565, 0.7414, 0.7021], ["O", 0.9309, 0.8065, 0.8268], ["O", 0.5689, 0.1852, 0.697], ["O", 0.9837, 0.5899, 0.8137], ["Zr", 0.664, 0.9634, 0.7468], ["La", 0.5763, 0.6718, 0.9279], ["La", 0.4627, 0.0408, 0.8086], ["O", 0.9498, 0.86, 0.7699], ["O", 0.1656, 0.8377, 0.6482], ["O", 0.9334, 0.2845, 0.8546], ["O", 0.753, 0.1159, 0.9062], ["O", 0.3134, 0.295, 0.8483], ["O", 0.4795, 0.8016, 0.9027], ["Zr", 0.4759, 0.6057, 0.7359], ["O", 0.0103, 0.5157, 0.6489], ["O", 0.9483, 0.3093, 0.7691], ["O", 0.1609, 0.8115, 0.961], ["O", 0.4917, 0.9913, 0.9623], ["Zr", 0.9149, 0.2133, 0.8071], ["Zr", 0.1542, 0.4776, 0.677], ["Zr", 0.4873, 0.8032, 0.6764], ["O", 0.8327, 0.6671, 0.6478], ["O", 0.9659, 0.344, 0.7026], ["O", 0.1864, 0.4358, 0.8163], ["O", 0.9287, 0.4399, 0.9098]]}, "definitions": "The barrier for holes is the channel's valence edge less the insulator's, and that for electrons is the insulator's conduction edge less the channel's. By our own rule, the glass's valence edge passes over one filled level for every 20 anions, which in oxides usually puts it 0.2 to 0.7 eV under the highest, and with nitrogen can put it further. Its conduction edge passes over up to as many empty levels that are spread over fewer than ten atoms.", "run_times": ["r²SCAN and HSE06 on the channel's crystal (8 atoms): 8 s on 16 vCPUs (Intel Xeon).", "melt, quench and vibrations of the glass with PET-MAD, 6 runs (103 atoms): 1,222 to 3,414 s each on 4 vCPUs (AMD EPYC, Intel Xeon).", "r²SCAN relaxation of the glass in the DFT code, 6 runs (103 atoms): 112 to 885 s each on 16 vCPUs (AMD EPYC, Intel Xeon).", "levels of the glass in the DFT code, once with HSE06 and twice with dielectric-dependent PBE0, 6 runs (103 atoms): 249 to 346 s each on 16 vCPUs (AMD EPYC, Intel Xeon).", "melt and quench of the insulator on the channel with PET-MAD, 10 runs (283 atoms): 1,343 to 1,985 s each on 16 vCPUs (AMD EPYC).", "r²SCAN relaxation of the stack in the DFT code, 10 runs (379 atoms): 257 to 617 s each on 16 vCPUs (Intel Xeon)."]}